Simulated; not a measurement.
{"formula": "Ca5Sn", "space_group": "Cmmm", "property": "Bader charges", "method": {"name": "r²SCAN, with Bader's analysis of an all-electron density by linearised augmented plane waves (LAPW), on the structure that was relaxed by PAW", "program": "The DFT code, after a first analysis in the DFT code", "known_error": "LAPW is used since a first analysis by PAW showed a very flat density between the atoms. There a small change of the density can create, remove or multiply the electrons outside the atoms, and the DFT code warns that even a small error or strain can change an atom's charge by over 1 e. We give no figure for LAPW's own error, and these values are for one functional, one volume and one k-mesh, and for its default basis. A larger basis can still change or remove a faint maximum."}, "notes": ["Sites are numbered by element in the order of the structure's list, and are given only where an element's atoms differ by 0.05 e or more.", "A Bader charge is not an oxidation state: in a salt it's usually smaller, and in an alloy it also counts how the atoms share the space.", "Our own script averages the atoms' charges, and gives any maximum of the density on a bond between two like atoms of a non-metal or metalloid to those atoms.", "Electrons between the atoms, as in an electride, count as an atom's unless the density has a maximum there.", "The values leave out spin–orbit coupling."], "structure": {"cell": {"a": 5.009, "b": 15.888, "c": 5.262}, "sites": [["Ca", "2a", 0, 0, 0], ["Ca", "4i", 0, 0.3389, 0], ["Ca", "4j", 0, 0.1482, 0.5], ["Sn", "2c", 0.5, 0, 0.5]], "relaxed_in": "r²SCAN", "starting_structure": "a calculated one from the Alexandria database"}, "values": {"mean_charges_e": {"Ca": 0.55, "Sn": -2.76}, "charges_of_unlike_sites_e": {"Ca1": -0.86, "Ca2": 1.03, "Ca3": 0.78}, "mean_basin_volumes_Å3": {"Ca": 29.0, "Sn": 64.6}}, "ground_state": {"method": "r²SCAN", "program": "dft", "energy_above_hull_meV_per_atom": 87, "magnetic_order": null}, "notes_on_the_results": {"notes": ["LAPW finds no maxima of the density that belong to no atom, but a small change of the density could create some.", "A run by PAW on the same build, with a cutoff of 700 eV, has no electrons outside the atoms, and the same charges within 0.01 e."]}, "run_times": {"this_property": ["r²SCAN single point with Bader charges (6 atoms, 400 k-points): 38 s on 4 vCPUs (Intel Xeon).", "r²SCAN all-electron LAPW single point with Bader charges (6 atoms, 400 k-points): 74 s on 4 vCPUs (Intel Xeon).", "r²SCAN single point with Bader charges (6 atoms, 400 k-points, 700 eV cutoff): 39 s on 4 vCPUs (Intel Xeon).", "Together these used 10 vCPU-minutes."]}}